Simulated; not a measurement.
{"formula": "LiMgSbO4", "space_group": "Imma", "property": "band gap", "method": {"name": "HSE06, without phonons or spin–orbit coupling, but for the values that name the coupling", "program": "dft", "known_error": "In our tests on crystals other than halides to which it gave 4 to 6 eV, HSE06 missed 14 measured band gaps by 0.4 eV on average, nearly always too narrow, and 28 edges of absorption by as much, either way."}, "notes": ["HSE06's band edges were sought on its k-mesh, at points where the ground state's bands lie at or near their edges, and where its own levels pointed to a narrower gap. So a place that symmetry doesn't fix is usually taken from those bands, and is only rough.", "The change that spin–orbit coupling makes to the gap is from HSE06 made self-consistent with it.", "Coordinates of k are in the reciprocal axes of the conventional cell."], "structure": {"cell": {"a": 6.015, "b": 6.136, "c": 8.593}, "sites": [["Li", "4e", 0, 0.25, 0.6473], ["Mg", "4c", 0.25, 0.25, 0.25], ["Sb", "4a", 0, 0, 0], ["O", "8h", 0, 0.0199, 0.2249], ["O", "8i", 0.2249, 0.25, 0.0022]], "relaxed_in": "r²SCAN", "starting_structure": "a calculated one from the Alexandria database"}, "values": {"band_gap_eV": 4.44, "gap_type": "indirect", "valence_top_at": "near k = (0, 0, 0.67)", "conduction_bottom_at": "Γ", "least_direct_gap_eV": 4.63, "least_direct_gap_at": "Γ", "band_gap_with_spin_orbit_eV": 4.45, "least_direct_gap_with_spin_orbit_eV": 4.63}, "ground_state": {"method": "r²SCAN", "program": "dft", "energy_above_hull_meV_per_atom": 22, "band_gap_eV": 3.32, "band_gap_with_spin_orbit_eV": 3.33, "magnetic_order": "none"}, "run_times": {"this_property": ["HSE06 single point with band energies, 2 runs (14 atoms, 3×3×3 k-mesh): 7 s (bands at 1 k-point) and 10 s (bands at 6 k-points) on 16 vCPUs (Intel Xeon).", "HSE06+SOC single point with band energies (14 atoms, 3×3×3 k-mesh, bands at 1 k-point): 39 s on 16 vCPUs (Intel Xeon).", "Together these used 15 vCPU-minutes."]}}